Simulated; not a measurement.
{"formula": "CaLaPd4", "space_group": "F-43m", "property": "plasma frequency and Fermi velocity", "method": {"name": "r²SCAN", "program": "The DFT code and BoltzTraP2 26.3.1", "known_error": "In our tests on 28 metals, its plasma frequencies missed the measured ones by 13% in the median and were mostly too high, most of all in the magnets Fe and FeSn, at 1.7 and 2.6 times the measured."}, "notes": ["BoltzTraP2 interpolated the bands from 72 irreducible k-points. The sums over the Fermi surface are at 300 K, without spin–orbit coupling. The plasma frequency is Drude's, unscreened. All electrons are taken to have one mean free path λ, which isn't calculated. Correlations that make electrons heavier are left out."], "structure": {"cell": {"a": 7.755}, "sites": [["Ca", "4a", 0, 0, 0], ["La", "4c", 0.25, 0.25, 0.25], ["Pd", "16e", 0.6254, 0.6254, 0.6254]], "relaxed_in": "r²SCAN", "starting_structure": "a calculated one from the Open Quantum Materials Database"}, "values": {"plasma_frequency_eV": 3.6, "rms_fermi_velocity_1e5_m_per_s": 3.84, "resistivity_times_mean_free_path_1e-16_ohm_m2": 15.8}, "ground_state": {"method": "r²SCAN", "program": "dft", "energy_above_hull_meV_per_atom": 6, "magnetic_order": "none"}, "notes_on_the_results": {"notes": ["On their own k-mesh, these sums have 0.66 states per eV and atom at the Fermi level."]}, "run_times": {"this_property": ["r²SCAN single point with band energies, 3 runs (6 atoms, 7×7×7 k-mesh): from 10 s (bands at 35 k-points) to 42 s (bands at 320 k-points) on 4 vCPUs (AMD EPYC), summing to 69 s.", "BoltzTraP2, band interpolation and Boltzmann transport, 2 runs (6 atoms, 8 bands): 6 s (35 irreducible k-points) and 8 s (72 irreducible k-points) on 4 vCPUs (AMD EPYC).", "Together these used 5.5 vCPU-minutes."]}}